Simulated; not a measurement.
{"step": "SiH4* → SiH3* + H*", "covered_by": "CH2CHCH2*, 6 in the cell, or 3.8 a nm²", "face": "PtSi(011)", "about": "Part of a network of reactions for the thermal atomic layer deposition of PtSi on itself. The slab was cut from the crystal at rev-vdW-DF2's lattice (a = 5.657, b = 3.626, c = 5.967 Å), and is 8.2 Å thick, with its lowest 50% of atoms held and Si outermost. In rev-vdW-DF2 it had the lowest surface energy of 37 endings of 9 low-index faces that aren't polar, each in its smallest cell, at chemical potentials midway between those of the film's equilibria with its two neighbouring solids. In rev-vdW-DF2's tests of this slab with Cl, CO and an adatom, a finer k-mesh than the energies' moved an energy of adsorption by up to 0.02 eV (1.4%), and more held layers by 0.11 eV (9.7%), where the percentages are of those energies' mean size.", "method": "Plane-wave PAW DFT in our DFT code. rev-vdW-DF2 made the structures and vibrations, from starts that learned potentials proposed, and r²SCAN+rVV10, optB88-vdW and RPBE are single points on those structures. optB88-vdW is close kin to rev-vdW-DF2, so their agreement shows little. RPBE has no dispersion, so it binds large fragments too weakly, to the slab and to each other. A star marks what is adsorbed. Energies are electronic, with no zero-point energy unless they say so. PET-MAD ran with D3 dispersion. The slab is Pt48Si48, with its lowest 48 atoms held, in a cell of 1.58 nm² by 25 Å, with a dipole correction. Its k-mesh is 2×2 shifted for structures and 2×2 shifted for energies, which are extrapolated from a Gaussian smearing of 0.2 eV. Each energy had a search for lower electronic states. rev-vdW-DF2's also tested for a magnet, and the other methods have spin only where it found one. In a bond or a structure the slab's atoms are marked (s) and the layer's (l), and z is from the slab's highest atom under the layer alone. Atoms count as bonded within 1.22 times the sum of their covalent radii plus 0.1 Å, and hollows of different stacking aren't told apart. Wavenumbers are with the slab held still, so by the reduced mass the stretch of a bond to one of its atoms is too low, by up to about half where that atom is much the lighter. The layer is held still too, so the stretch of a heavy atom's bond to one of its light atoms can be several times too low. The layer's copies are spectators, and whatever the equation names is added to them. Every structure has that same count, which stay whole on the slab but are arranged anew, and its energy is taken against the layer alone, as its own search arranged it, which needn't be the lowest way. What is added can squeeze the spectators into the rest of a small cell, which can cost more than on a wide face at this coverage. Only a metal atom that is added, bare or in a complex, may bond to spectators, and not if one of its ligands is their like. Any other bond to one counts as another species, and so as another step. Whether such a layer would form, or last at a process's temperature, isn't tested here. Each reactant and product is at its lowest found, in a cell of its own with the whole layer. But SiH4* was sought by landing the free molecule, so a lower form may lie behind a barrier. A path may pass through such a form, and the values still count from the given one.", "the_layer_alone_in_rev-vdW-DF2": {"copies_by_their_bonds": {"C to 1 Si": 4, "C to 1 Pt; C to 1 Si (×2)": 2}}, "search": "The learned potential PET-MAD began 18 scans and 40 guesses with the bonds half made, tried tops in 112 further arrangements of the spectators, and refined the lowest. DFT tried 2 of its lowest paths, and a lower one may exist. Moves between sites, of the spectators too, are taken to be faster than the step.", "known_errors": ["Against 15 barriers of small molecules on Ru, Rh, Ir and NiAl, derived from measurements (three are those of functionals that match molecular beams, one of them RPBE), the mean absolute error was 0.41 eV (46% of the mean size) in rev-vdW-DF2, 0.50 (55%) in r²SCAN+rVV10, 0.35 (39%) in optB88-vdW and 0.16 (18%) in RPBE. On average rev-vdW-DF2 put the 7 from the gas 0.56 eV (77%) too low, the 5 splittings on the surface 0.29 eV (31%) too low and the 3 recombinations 0.28 eV (22%) too high. In rev-vdW-DF2, 29 differences between them of over 0.2 eV (0.87 on average) were 58% off, and 86% had the right sign. So rev-vdW-DF2 missed our pass mark (0.2 eV and 25%, with differences under 50% off and 85% right in sign). RPBE met it. Trends between faces are barely tested. No measured case had a halogen, a precursor or a large ligand, or was on Mo or a silicide.", "That check is of clean faces. Among spectators only two values were checked, water's binding among O on Ru and CO's barrier to burning among O on Rh (with 0.44 of a layer, against the measured 0.5), and the mean absolute error was 0.18 eV (20% of the mean size) in rev-vdW-DF2, 0.33 (37%) in r²SCAN+rVV10, 0.18 (21%) in optB88-vdW and 0.27 (30%) in RPBE. These are too few for a pass.", "A lower arrangement may exist. A fragment that is no step's reactant has seldom had such a start.", "Of 161 random states and tops on covered faces, a search twice as long from another seed found one lower by over 0.1 eV for 29 (18%), by 1.12 eV at most, and only a higher one for 25. It found one for 1 of the 2 that had none.", "In 14 random cases with no spin in the narrower cells, VASP's r²SCAN+rVV10 gave the saddles' heights over their two ends within 0.008 eV of this program's on average (1.0% of their mean size), and 0.04 eV at worst."], "outcome": "The top is a saddle that was converged on DFT's forces, with a negative curvature along its mode. DFT relaxations from its two sides gave the structures before and after it. Those could stop at 0.05 eV/Å, so either may be a shelf and no true minimum.", "top_above_the_reactants_eV": {"covered": {"rev-vdW-DF2": 0.59, "r²SCAN+rVV10": 0.56, "optB88-vdW": 0.7, "RPBE": 1.07, "range": "0.51 eV, 70% of their mean size (0.14 eV without RPBE)"}, "clean": {"rev-vdW-DF2": 0.4, "r²SCAN+rVV10": 0.3, "optB88-vdW": 0.49, "RPBE": 0.53}}, "top_above_the_free_molecule_eV": {"covered": {"rev-vdW-DF2": 0.32, "r²SCAN+rVV10": 0.28, "optB88-vdW": 0.34, "RPBE": 1.28, "range": "1.00 eV, 180% of their mean size (0.06 eV without RPBE)", "signs": "agree"}, "clean": {"rev-vdW-DF2": 0.18, "r²SCAN+rVV10": 0.06, "optB88-vdW": 0.21, "RPBE": 0.65}}, "top_above_the_products_eV": {"covered": {"rev-vdW-DF2": 1.08, "r²SCAN+rVV10": 1.08, "optB88-vdW": 1.42, "RPBE": 1.82, "range": "0.74 eV, 55% of their mean size (0.34 eV without RPBE)"}, "clean": {"rev-vdW-DF2": 1.72, "r²SCAN+rVV10": 1.92, "optB88-vdW": 1.75, "RPBE": 1.84}}, "reaction_energy_eV": {"covered": {"rev-vdW-DF2": -0.49, "r²SCAN+rVV10": -0.52, "optB88-vdW": -0.71, "RPBE": -0.75, "range": "0.26 eV, 42% of their mean size (0.22 eV without RPBE)", "signs": "agree"}, "clean": {"rev-vdW-DF2": -1.32, "r²SCAN+rVV10": -1.63, "optB88-vdW": -1.26, "RPBE": -1.31}}, "rise_of_the_top_from_the_clean_face_eV": {"rev-vdW-DF2": 0.14, "r²SCAN+rVV10": 0.22, "optB88-vdW": 0.13, "RPBE": 0.63, "range": "0.50 eV, 179% of their mean size (0.09 eV without RPBE)", "signs": "agree"}, "rates": {"about": "By transition-state theory, at kT/h over the highest in free energy of the top and the two sides, with no tunnelling, diffusion or count of equivalent paths. Where two fragments meet, a constant is per site, and is to be multiplied by both coverages. The adsorbate's atoms vibrate harmonically on a rigid slab, with imaginary modes and those under 50 cm⁻¹ raised to that, which understates the entropy of what is loosely bound. They leave out the layer's own vibrations and the entropy of its arrangements.", "°C": [200, 300, 400], "forward": {"rev-vdW-DF2_zero_point_change_to_the_top_eV": 0.01, "rev-vdW-DF2_prefactor_over_the_top_at_300_°C_per_s": "4.0e+10", "log10_rate_constant_per_s": {"rev-vdW-DF2": [4.3, 5.3, 6.1], "r²SCAN+rVV10": [4.7, 5.7, 6.3], "optB88-vdW": [3.1, 4.3, 5.2], "RPBE": [-0.8, 1.1, 2.5], "range": [5.5, 4.6, 3.8], "range_without_RPBE": [1.6, 1.4, 1.1]}}, "backward": {"rev-vdW-DF2_zero_point_change_to_the_top_eV": 0.0, "rev-vdW-DF2_prefactor_over_the_top_at_300_°C_per_s": "2.0e+12", "log10_rate_constant_per_s": {"rev-vdW-DF2": [0.8, 2.8, 4.2], "r²SCAN+rVV10": [0.8, 2.8, 4.2], "optB88-vdW": [-2.8, -0.2, 1.6], "RPBE": [-7.1, -3.7, -1.4], "range": [7.9, 6.5, 5.6], "range_without_RPBE": [3.6, 3.0, 2.6]}}, "from_the_gas": {"about": "Of an ideal gas that is trapped at every collision, and then either leaves or takes this step, on 15 sites a nm². It assumes a free way to where the path begins, which may be a ready hole in the layer, so the real chance may be orders of magnitude lower.", "collisions_per_site_and_s_at_10_Pa": [14000.0, 13000.0, 12000.0], "log10_chance_per_collision_if_the_way_in_is_free": {"rev-vdW-DF2": [-7.2, -6.4, -5.9], "r²SCAN+rVV10": [-6.8, -6.1, -5.6], "optB88-vdW": [-7.4, -6.6, -6.0], "RPBE": [-17.4, -14.9, -13.1], "range": [10.6, 8.8, 7.5], "range_without_RPBE": [0.6, 0.5, 0.4]}}}, "in_rev-vdW-DF2": {"apart": {"SiH4*": "it lies clear of the slab", "H*": "H to 1 Si", "SiH3*": "Si to 1 Si"}, "along_the_path": {"before": {"eV_against_the_top_on_the_structures_mesh": -0.56, "parting_Si1–H4_Å": 1.49, "bonded": "it lies clear of the slab"}, "top": {"eV_against_the_top_on_the_structures_mesh": 0.0, "parting_Si1–H4_Å": 1.67, "bonded": "Si to 1 Pt; H to 1 Pt"}, "after": {"eV_against_the_top_on_the_structures_mesh": -0.06, "parting_Si1–H4_Å": 2.12, "bonded": "Si to 1 Pt; H to 1 Pt"}}, "at_the_top": {"bonds_to_the_slab_Å": {"Si1–Pt(s)": [2.72], "H4–Pt(s)": [1.74]}, "own_bonds_Å": {"Si1–H2": 1.5, "Si1–H3": 1.49, "Si1–H4": 1.67, "Si1–H5": 1.49}, "bader_charge_e": 0.09, "bader_charges_e": {"Si1": 2.45, "H2": -0.65, "H3": -0.64, "H4": -0.43, "H5": -0.64}, "work_function_eV": {"the_layer_alone": 4.15, "with_it": 4.11}, "wavenumbers_cm-1": "65i 121 156 315 404 516 638 847 903 916 1173 1482 2105 2158 2198", "to_the_nearest_spectators_Å": ["H3–H(l) 2.21", "Si1–H(l) 2.80", "Si1–H(l) 3.20"], "structure_Å": "Si1 0.00 0.00 1.77; H2 -0.86 0.37 2.94; H3 0.84 1.17 1.41; H4 -1.18 -0.86 0.96; H5 0.90 -1.10 2.19; Pt(s) -1.34 -0.11 -0.59; H(l) 2.28 2.79 1.87; H(l) -0.34 -2.78 1.85; H(l) -3.15 0.19 2.32"}}, "notes": ["The two faces' tops are bound in unlike ways, so their difference includes a change of path.", "In RPBE the reactant lies above the free molecule at this structure, so barriers and rates from that state mean little there."], "doubts": ["Some of these results are doubtful; see the notes after them."], "notes_on_the_results": {"doubts": ["In rev-vdW-DF2 the minimum just after the top is shallow, and lies about 1.02 eV above the products' own states. The way on from there wasn't followed, so the barrier may be too low."]}, "run_times": ["a search for a fragment's layers with the learned potential PET-MAD (208 atoms): 12,442 s on 16 vCPUs (AMD EPYC).", "anneals by molecular dynamics, and relaxations with a learned potential, and not DFT (144 atoms): 141 s on one shared H100.", "relaxations with a learned potential, and not DFT (144 atoms): 2 s on one shared H100.", "rev-vdW-DF2 relaxation of a slab in our DFT code, 5 runs (144 atoms): 504 to 776 s each on 16 vCPUs (AMD EPYC, Intel Xeon).", "rev-vdW-DF2 single point on a slab in our DFT code, with a search for lower electronic states, 4 runs (144 to 149 atoms): 60 to 753 s each on 16 vCPUs (AMD EPYC, Intel Xeon).", "a search for a fragment's poses with the learned potential PET-MAD (101 atoms): 230 s on 16 vCPUs (Intel Xeon).", "a search for a step's saddles with the learned potential PET-MAD, 2 runs (101 to 149 atoms): 1,225 to 2,833 s each on 16 vCPUs (AMD EPYC, Intel Xeon).", "a search for a fragment's poses among spectators with the learned potential PET-MAD (149 atoms): 1,161 s on 16 vCPUs (Intel Xeon).", "rev-vdW-DF2 search for a saddle and its ends in our DFT code, with the learned potential PET-MAD choosing the steps (149 atoms): 1,476 s on 16 vCPUs (Intel Xeon).", "r²SCAN+rVV10 single point on a slab in our DFT code, with a search for lower electronic states, 2 runs (144 to 149 atoms): 285 to 545 s each on 16 vCPUs (AMD EPYC, Intel Xeon).", "optB88-vdW single point on a slab in our DFT code, with a search for lower electronic states, 2 runs (144 to 149 atoms): 73 to 85 s each on 16 vCPUs (AMD EPYC, Intel Xeon).", "RPBE single point on a slab in our DFT code, with a search for lower electronic states, 2 runs (144 to 149 atoms): 36 to 58 s each on 16 vCPUs (AMD EPYC).", "rev-vdW-DF2 force constants of an adsorbate by finite differences in our DFT code (149 atoms): 879 s on 16 vCPUs (Intel Xeon)."]}